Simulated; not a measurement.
{"series": "Films of PdAl (B20) with diffuse faces", "what_changes": "the face and the current's direction", "about": "These values are gathered from the members' own records, and the series may have further members that aren't given here. A pair of members is compared in the methods that have both. The methods disagree on it if two put it in opposite orders, each by more than any stated margin, and it's otherwise too close to tell if one is within that margin. Signs are counted likewise. A percentage is null where the mean size is within the margin. Agreement between methods doesn't show that they're right.", "quantities": [{"quantity": "the resistivity at 10 nm and 295 K, in µΩ cm", "methods_and_checks": ["Plane-wave PAW DFT, on perfect crystals, each at its functional's own 0 K lattice. Each film or square line is a flawless single crystal at 295 K, with the bulk's bands, and with walls that are assumed to scatter every electron diffusely. Grain boundaries, liners, surface states and confinement are left out, so the narrowest widths only show that model's limit. It's solved in the relaxation-time approximation, in which each state takes the transport time of the nearest patch of the Fermi surface in the bulk's full Boltzmann solution for scattering by phonons. A mean is over 192 evenly spread orientations, as for long grains in series. This model passed its lab check on elemental metals' films. With diffuse faces the main method differed from 16 measured rises in resistivity of thin single-crystal films, of 6 elemental metals and nearly all from one laboratory, by 39% on average (12 too low), where our limit for passing is 50%, and gave about half of the one magnet's. It differed from 12 less certain values by a factor of 1.5 on average. An earlier study of this model missed a stricter limit on more films. Lines are unchecked. No compound has a firm check. The indices count a conventional cell whose a, b and c are 4.87, 4.87 and 4.87 Å. Crystals of this chiral structure can have topological surface states that conduct, which this model lacks, so its narrow films and lines may be far too resistive."], "members": [{"member": "(001), with the current along [100]", "r²SCAN": 23.8, "PBEsol": 24.4, "RPBE": 24.3, "r²SCAN with spin–orbit coupling": 23.9}, {"member": "(001), with the current at right angles to [100]", "r²SCAN": 23.3, "PBEsol": 23.9, "RPBE": 24.1, "r²SCAN with spin–orbit coupling": 23.5}, {"member": "(110), with the current along [001]", "r²SCAN": 21.0, "PBEsol": 21.6, "RPBE": 21.6, "r²SCAN with spin–orbit coupling": 21.5}, {"member": "(110), with the current at right angles to [001]", "r²SCAN": 19.5, "PBEsol": 20.0, "RPBE": 19.9, "r²SCAN with spin–orbit coupling": 20.2}, {"member": "(111), with the current along [10-1]", "r²SCAN": 22.8, "PBEsol": 23.3, "RPBE": 23.2, "r²SCAN with spin–orbit coupling": 23.2}, {"member": "(111), with the current at right angles to [10-1]", "r²SCAN": 22.8, "PBEsol": 23.3, "RPBE": 23.2, "r²SCAN with spin–orbit coupling": 23.2}], "agreement": {"margin": 0.2, "all methods": {"on_each_member's_sign": {"agree": 6, "disagree": 0}, "on_each_pair's_order": {"agree": 13, "disagree": 0, "too_close_to_tell": 2}}, "PBEsol against r²SCAN": {"on_each_member's_sign": {"agree": 6, "disagree": 0}, "on_each_pair's_order": {"agree": 14, "disagree": 0, "too_close_to_tell": 1}, "mean_difference": 0.55, "mean_absolute_difference_as_percent_of_the_mean_size": 2.5, "mean_absolute_difference_in_changes_between_members_as_percent_of_their_mean_size": 3.2}, "RPBE against r²SCAN": {"on_each_member's_sign": {"agree": 6, "disagree": 0}, "on_each_pair's_order": {"agree": 13, "disagree": 0, "too_close_to_tell": 2}, "mean_difference": 0.517, "mean_absolute_difference_as_percent_of_the_mean_size": 2.3, "mean_absolute_difference_in_changes_between_members_as_percent_of_their_mean_size": 9.5}, "r²SCAN with spin–orbit coupling against r²SCAN": {"on_each_member's_sign": {"agree": 6, "disagree": 0}, "on_each_pair's_order": {"agree": 14, "disagree": 0, "too_close_to_tell": 1}, "mean_difference": 0.383, "mean_absolute_difference_as_percent_of_the_mean_size": 1.7, "mean_absolute_difference_in_changes_between_members_as_percent_of_their_mean_size": 13.7}}}]}